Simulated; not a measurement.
{"formula": "Cu2SbBr6", "space_group": "C2/m", "property": "plasma frequency and Fermi velocity", "method": {"name": "r²SCAN+U+rVV10 (U = 3 eV on Cu)", "program": "The DFT code and BoltzTraP2 26.3.1", "known_error": "In our tests on 28 metals, its plasma frequencies missed the measured ones by 13% in the median and were mostly too high, most of all in the magnets Fe and FeSn, at 1.7 and 2.6 times the measured."}, "notes": ["BoltzTraP2 interpolated the bands from 636 irreducible k-points. The sums over the Fermi surface are at 300 K, without spin–orbit coupling. The plasma frequency is Drude's, unscreened. All electrons are taken to have one mean free path λ, which isn't calculated. Correlations that make electrons heavier are left out.", "These figures depend on the U, and this method can leave a real Mott insulator metallic.", "These are the figures of the magnetic order that is given, and can change much with that order.", "The remaining notes are on the crystal's structure and ground state.", "r²SCAN+U+rVV10 can choose the wrong magnetic order, or give one to a crystal that really has none."], "caution": "The crystal's structure or ground state is in some doubt; see the notes after the results.", "structure": {"cell": {"a": 14.862, "b": 3.905, "c": 9.111, "beta": 98.8}, "sites": [["Cu", "4i", 0.2008, 0, 0.3907], ["Sb", "2a", 0, 0, 0], ["Br", "4i", 0.0415, 0, 0.3077], ["Br", "4i", 0.2108, 0, 0.6615], ["Br", "4i", 0.3663, 0, 0.0199]], "relaxed_in": "r²SCAN+U+rVV10 (U = 3 eV on Cu)", "starting_structure": "a calculated one from the Alexandria database"}, "values": {"plasma_frequency_eV": 0.96, "rms_fermi_velocity_1e5_m_per_s": 1.74, "resistivity_times_mean_free_path_1e-16_ohm_m2": 98.5, "lowest_plasma_frequency_eV": 0.4, "highest_plasma_frequency_eV": 1.32, "resistivity_times_mean_free_path_along_best_axis_1e-16_ohm_m2": 51.1, "resistivity_times_mean_free_path_along_worst_axis_1e-16_ohm_m2": 460, "spin_polarisation_of_current_percent": -96}, "ground_state": {"method": "r²SCAN+U+rVV10", "program": "dft", "energy_above_hull_meV_per_atom": 57, "magnetic_order": "ferromagnetic", "kind_of_order_is_decided_in_this_method": false}, "notes_on_the_results": {"notes": ["The plasma frequency is 1.32 eV along b, 0.92 at 27° from the normal to the ab plane and 0.40 at 2° from [10−1], with a root mean square of 0.96.", "The resistivity times λ is 51.1 × 10⁻¹⁶ Ω m² along b, 115 at 28° from the normal to the ab plane and 460 along [10−1], with a harmonic mean of 98.5.", "The mean plasma frequency is 0.14 eV for the majority spin and 0.95 eV for the minority spin, which add in squares. In these sums the two spins have 0.02 and 0.31 states per eV and atom, with root-mean-square velocities of 0.92 and 1.78 × 10⁵ m/s. With one relaxation time, the current's spin polarisation is 96%, in favour of the minority spin.", "The remaining notes are on the crystal's structure and ground state.", "The crystal's relaxation moved far from the starting structure.", "The magnetic order is undecided, since the lowest states are too close to rank with confidence.", "The crystal comes out as a metal with its U, which suits insulators: a U favours moments, and an order of charges or orbitals that would open a gap can be missed."]}, "run_times": {"this_property": ["r²SCAN+U+rVV10 single point with band energies, 5 runs (9 atoms, 400 k-points, spin-polarised): from 31 s (bands at 257 k-points) to 76 s (bands at 320 k-points) on 16 vCPUs (Intel Xeon), summing to 4.5 min.", "BoltzTraP2, band interpolation and Boltzmann transport, 3 runs (9 atoms, 9 bands): from 2 s (104 irreducible k-points) to 4 s (636 irreducible k-points) on 4 vCPUs (AMD EPYC), summing to 8 s.", "Together these used 72 vCPU-minutes."]}}